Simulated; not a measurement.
{"formula": "NaB3SeO7", "space_group": "P2_1/c", "property": "effective masses", "method": {"name": "r²SCAN without spin–orbit coupling or phonons, as the bare bands' conductivity masses, averaged over each edge's carriers at 300 K", "program": "The DFT code and BoltzTraP2 26.3.1"}, "notes": ["A carrier's mass is the harmonic mean over directions.", "The distance to the next band is the least at one k-point, among the states within 0.1 eV of the edge.", "Values are capped at 50 mₑ. A heavier mass is only rough, and the interpolation's noise can make it far too light.", "Coordinates of k are in the reciprocal axes of the conventional cell.", "The remaining notes are on the crystal's structure and ground state.", "The gap in r²SCAN is typically 20 to 30% too narrow, by our tests."], "caution": "Some of these results are doubtful; see the notes after them.", "values": {"electron_mass_mₑ": 11, "electron_masses_by_direction_mₑ": {"at 9° from [101]": 6.1, "at 26° from [10−1]": 12, "along b": "over 50"}, "electron_density_of_states_mass_mₑ": 12, "effective_density_of_conduction_states_at_300_K_per_cm3": 1e+21, "conduction_bottom_at": "near k = (0.35, 0.08, −0.39)", "distance_to_the_next_conduction_band_eV": 0.0, "hole_mass_mₑ": 5.8, "hole_masses_by_direction_mₑ": {"at 5° from the normal to the ab plane": 2.3, "at 5° from a": 13, "along b": "over 50"}, "hole_density_of_states_mass_mₑ": 10, "effective_density_of_valence_states_at_300_K_per_cm3": 8.5e+20, "valence_top_at": "near k = (0.29, 0, −0.17)", "distance_to_the_next_valence_band_eV": 0.0}, "structure": {"cell": {"a": 4.492, "b": 15.889, "c": 8.665, "beta": 98.53}, "sites": [["Na", "4e", 0.1714, 0.1082, 0.4557], ["B", "4e", 0.0122, 0.2392, 0.7254], ["B", "4e", 0.0134, 0.1817, 0.98], ["B", "4e", 0.174, 0.5947, 0.7498], ["Se", "4e", 0.343, 0.5111, 0.2819], ["O", "4e", 0.0255, 0.5172, 0.7989], ["O", "4e", 0.0578, 0.1911, 0.1393], ["O", "4e", 0.0811, 0.2477, 0.8862], ["O", "4e", 0.0903, 0.6076, 0.5819], ["O", "4e", 0.101, 0.6669, 0.8406], ["O", "4e", 0.3856, 0.5859, 0.1584], ["O", "4e", 0.5001, 0.58, 0.793]], "relaxed_in": "r²SCAN", "starting_structure": "a calculated one from the Materials Project"}, "ground_state": {"method": "r²SCAN", "program": "dft", "energy_above_hull_meV_per_atom": 0, "magnetic_order": "none"}, "notes_on_the_results": {"notes": ["Electrons, whose edge lies at a point near k = (0.35, 0.08, −0.39): 6.07 mₑ at 9° from [101], 12.1 at 26° from [10−1] and 72 along b, with a harmonic mean of 11.5. Their density-of-states mass, with all bands and valleys, is 11.7 mₑ. At the edge's own wavevector, the next band lies 0.02 eV higher. Among the states within 0.1 eV of the edge, that vertical distance falls to zero.", "Holes, whose edge lies at a point near k = (0.29, 0, −0.17): 2.30 mₑ at 5° from the normal to the ab plane, 13.2 at 5° from a and 92 along b, with a harmonic mean of 5.76. Their density-of-states mass, with all bands and valleys, is 10.5 mₑ. At the edge's own wavevector, the next band lies 0.02 eV lower. Among the states within 0.1 eV of the edge, that vertical distance falls to zero."], "on_the_method": {"known_error": "We have no test on bands as narrow as its electrons' and holes', whose masses depend strongly on the functional, and whose real carriers often hop as small polarons."}}, "run_times": {"this_property": ["r²SCAN single point with band energies, 6 runs (48 atoms, 16 k-points): from 10 s (bands at 2 k-points) to 73 s (bands at 320 k-points) on 16 vCPUs (AMD EPYC), summing to 4.2 min.", "BoltzTraP2, band interpolation and Boltzmann transport (48 atoms, 10 bands, 288 irreducible k-points): 4 s on 4 vCPUs (AMD EPYC).", "Together these used 67 vCPU-minutes."]}}